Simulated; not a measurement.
{"formula": "VAl3", "space_group": "I4/mmm", "property": "relaxed structure and ground state", "method": {"name": "PBE", "program": "dft", "in_general": "The crystal is relaxed with density functional theory in a plane-wave PAW code, using PBE, a GGA functional, with spin. DFT starts from a learned potential's guess (PET-MAD or PET-OMat) where that lies near the starting structure, and from the starting structure too where the guess goes far. A few collinear magnetic orders are tried wherever a moment survives, and the relaxation keeps the starting symmetry unless such an order lowers it. All this is at 0 K, for perfectly ordered crystals, without zero-point energy, spin–orbit coupling, a Hubbard U or long-range dispersion forces."}, "structure": {"cell": {"a": 3.768, "c": 8.311}, "sites": [["V", "2a", 0, 0, 0], ["Al", "2b", 0, 0, 0.5], ["Al", "4d", 0, 0.5, 0.25]], "relaxed_in": "PBE", "starting_structure": "a calculated one from the Materials Project", "before_relaxation": {"space_group": "I4/mmm", "cell": {"a": 3.741, "c": 8.238}, "sites": [["V", "2a", 0, 0, 0], ["Al", "2b", 0, 0, 0.5], ["Al", "4d", 0, 0.5, 0.25]]}}, "values": {"volume_Å3_per_atom": 14.75, "density_g_per_cm3": 3.71, "formation_energy_eV_per_atom": -0.285, "band_gap_eV": 0.0, "magnetic_order": "none"}, "notes_on_the_results": {"notes": ["Relaxed VAl₃: space group I4/mmm, 4 atoms in the primitive cell, 14.75 Å³ per atom, 3.71 g/cm³", "Neighbours: V has 12 Al (4 at 2.66 and 8 at 2.80 Å) [cuboctahedron]. Al1 has 4 V at 2.66 Å and 8 Al at 2.80 Å [cuboctahedron]. Al2 has 8 Al (4 at 2.66 and 4 at 2.80 Å) and 4 V at 2.80 Å [cuboctahedron]. The shortest V–V distance is 3.77 Å.", "Formation energy: −0.285 eV per atom, from bcc V (space group Im-3m) and fcc Al (space group Fm-3m).", "Magnetism: no moments. No lower state came from starting with parallel or opposed spins.", "Band gap (PBE): none, as the valence and conduction bands overlap, by at least 0.15 eV. The density of states at the Fermi level, averaged over about 0.1 eV, is 0.22 per eV per atom."]}, "run_times": {"this_calculation": ["PBE single point, 8 runs: from 2 s (4 atoms, 600 k-points, light settings) to 4 s (8 atoms, 300 k-points, spin-polarised, light settings) on 4 vCPUs (AMD EPYC), summing to 25 s.", "PBE relaxation, 2 runs (4 atoms): 4 s (600 k-points, 5 steps) and 9 s (3,888 k-points, 4 steps) on 4 vCPUs (AMD EPYC).", "PBE single point with band energies, 4 runs (4 atoms, 864 k-points): from 3 s (bands at 17 k-points) to 6 s (bands at 992 k-points) on 4 vCPUs (AMD EPYC), summing to 16 s.", "Together these used 3.6 vCPU-minutes."]}}